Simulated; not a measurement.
{"formula": "TmCrO4", "space_group": "I4_122", "property": "infrared spectrum", "method": {"name": "r²SCAN+U (U = 1 eV on Cr), from the harmonic vibrations at Γ and the Born charges, with those charges from Berry phases, and with the electronic permittivity in HSE06", "program": "our DFT code", "known_error": "In our tests of r²SCAN on 200 measured infrared and Raman lines of 41 crystals, half of the frequencies were within 1.6% and nine in ten within 7%, soft ones worst, but no intensity was compared with a measurement; none of those tests used our PAW files with 4f in the core or was on a magnet."}, "notes": ["In our tests HSE06's electronic permittivity was 5% below the measured one in MnO, and 7 to 25% below PBEsol+U's in four oxides.", "By symmetry, the optical modes are 3A1 + 5B1 + 3B2, seen in Raman spectra alone; 4A2, seen in infrared spectra alone; and 9E, seen in both Raman and infrared spectra.", "Only a few kinds of bond are examined in naming a mode's motion, so it may also stretch others.", "The lines are at their harmonic, transverse frequencies. Stability away from Γ wasn't calculated. Intensities are areas, averaged over directions and for a mole of the formula as it's written. A relative one has the largest as 100, and is null where symmetry forbids the line. Brackets give the direction of the field that is absorbed. Only the main shares of the kinetic energy are given.", "The remaining notes are on the crystal's structure and ground state.", "Tm is calculated as trivalent, with its 4f electrons held in the core, so their moment and levels are left out. Its PAW file is pslibrary's, regenerated with an added f projector that was set by agreement with VASP.", "Tm's empty 4f level may really lie below the conduction band, and narrow the gap.", "r²SCAN+U can choose the wrong magnetic order, or give one to a crystal that really has none.", "With a U, an order of the d orbitals can distort a crystal far more than it really does."], "caution": "The crystal's structure or ground state is in some doubt; see the notes after the results.", "values": {"infrared_active_lines": 13, "strongest_line_cm-1": 774, "its_intensity_km_per_mol": 2231, "total_intensity_km_per_mol": 5659, "highest_polar_longitudinal_frequency_cm-1": 952, "lines": [{"frequency_cm-1": 93, "symmetry": "B1", "relative_intensity": null, "raman_active": true, "kinetic_energy": "O 99%", "motion": "turns CrO₄ groups"}, {"frequency_cm-1": 111, "symmetry": "E (⊥ c)", "relative_intensity": 0, "raman_active": true, "kinetic_energy": "Tm 83%"}, {"frequency_cm-1": 120, "symmetry": "B1", "relative_intensity": null, "raman_active": true, "kinetic_energy": "Tm 94%"}, {"frequency_cm-1": 159, "symmetry": "E (⊥ c)", "relative_intensity": 0, "raman_active": true, "kinetic_energy": "O 82%", "motion": "turns CrO₄ groups"}, {"frequency_cm-1": 179, "symmetry": "A2 (∥ c)", "relative_intensity": 33, "raman_active": false, "kinetic_energy": "O 61%, Tm 33%", "motion": "stretches Tm–O"}, {"frequency_cm-1": 184, "symmetry": "E (⊥ c)", "relative_intensity": 16, "raman_active": true, "kinetic_energy": "Tm 36%, O 34%, Cr 31%"}, {"frequency_cm-1": 191, "symmetry": "A2 (∥ c)", "relative_intensity": 2, "raman_active": false, "kinetic_energy": "O 97%", "motion": "turns CrO₄ groups"}, {"frequency_cm-1": 238, "symmetry": "B2", "relative_intensity": null, "raman_active": true, "kinetic_energy": "O 100%", "motion": "bends CrO₄ groups"}, {"frequency_cm-1": 252, "symmetry": "E (⊥ c)", "relative_intensity": 0, "raman_active": true, "kinetic_energy": "O 51%, Cr 38%", "motion": "stretches Tm–O"}, {"frequency_cm-1": 266, "symmetry": "E (⊥ c)", "relative_intensity": 7, "raman_active": true, "kinetic_energy": "O 93%", "motion": "stretches Tm–O"}, {"frequency_cm-1": 268, "symmetry": "B1", "relative_intensity": null, "raman_active": true, "kinetic_energy": "Cr 48%, O 47%", "motion": "shifts CrO₄ groups"}, {"frequency_cm-1": 308, "symmetry": "E (⊥ c)", "relative_intensity": 0, "raman_active": true, "kinetic_energy": "O 80%, Cr 19%"}, {"frequency_cm-1": 326, "symmetry": "A1", "relative_intensity": null, "raman_active": true, "kinetic_energy": "O 100%", "motion": "bends CrO₄ groups"}, {"frequency_cm-1": 382, "symmetry": "A1", "relative_intensity": null, "raman_active": true, "kinetic_energy": "O 100%", "motion": "bends CrO₄ groups"}, {"frequency_cm-1": 392, "symmetry": "E (⊥ c)", "relative_intensity": 1, "raman_active": true, "kinetic_energy": "O 88%", "motion": "bends CrO₄ groups"}, {"frequency_cm-1": 395, "symmetry": "A2 (∥ c)", "relative_intensity": 5, "raman_active": false, "kinetic_energy": "O 49%, Cr 46%", "motion": "bends CrO₄ groups"}, {"frequency_cm-1": 429, "symmetry": "B1", "relative_intensity": null, "raman_active": true, "kinetic_energy": "O 75%, Cr 24%", "motion": "bends CrO₄ groups"}, {"frequency_cm-1": 448, "symmetry": "B2", "relative_intensity": null, "raman_active": true, "kinetic_energy": "O 100%", "motion": "bends CrO₄ groups"}, {"frequency_cm-1": 774, "symmetry": "E (⊥ c)", "relative_intensity": 100, "raman_active": true, "kinetic_energy": "O 74%, Cr 26%", "motion": "stretches Cr–O antisymmetrically"}, {"frequency_cm-1": 800, "symmetry": "A2 (∥ c)", "relative_intensity": 73, "raman_active": false, "kinetic_energy": "O 70%, Cr 29%", "motion": "stretches Cr–O antisymmetrically"}, {"frequency_cm-1": 804, "symmetry": "B2", "relative_intensity": null, "raman_active": true, "kinetic_energy": "O 100%", "motion": "stretches Cr–O symmetrically"}, {"frequency_cm-1": 822, "symmetry": "B1", "relative_intensity": null, "raman_active": true, "kinetic_energy": "O 76%, Cr 23%", "motion": "stretches Cr–O antisymmetrically"}, {"frequency_cm-1": 869, "symmetry": "E (⊥ c)", "relative_intensity": 16, "raman_active": true, "kinetic_energy": "O 71%, Cr 29%", "motion": "stretches Cr–O antisymmetrically"}, {"frequency_cm-1": 907, "symmetry": "A1", "relative_intensity": null, "raman_active": true, "kinetic_energy": "O 100%", "motion": "stretches Cr–O symmetrically"}]}, "structure": {"cell": {"a": 7.012, "c": 6.173}, "sites": [["Tm", "4a", 0, 0, 0], ["Cr", "4b", 0, 0, 0.5], ["O", "16g", 0.0047, 0.1848, 0.3237]], "relaxed_in": "r²SCAN+U (U = 1 eV on Cr)", "starting_structure": "a measured one from the Crystallography Open Database"}, "ground_state": {"method": "r²SCAN+U", "program": "our DFT code", "energy_above_hull_meV_per_atom": 0, "magnetic_order_without_4f_moments": "ferromagnetic"}, "notes_on_the_results": {"notes": ["The Born charges, as means over directions and each element's atoms, are 4.46 for Tm, 3.84 for Cr and −2.08 for O. A line's dipole needn't follow from the mean Born charges, since their principal values run from 2.44 to 5.14 for Cr and from −3.87 to −0.78 for O.", "The remaining notes are on the crystal's structure and ground state.", "The crystal's structure is within 0.1 Å of space group I4_1/amd.", "The crystal's relaxation began in space group I4_1/amd with 12 atoms in the primitive cell, and didn't keep that symmetry.", "Learned potentials relaxed some other structures of this formula and put them higher, and DFT didn't calculate them, so one may still be lower.", "In our tests on oxides of tetravalent or pentavalent Cr, so narrow a gap in r²SCAN with a U was typically a quarter of HSE06's. So it may be several times too narrow, though the only one that we could set against measurement was too wide."]}, "run_times": {"this_property": ["Our DFT code, r²SCAN+U finite-difference Γ-point phonons with their ground state (12 atoms, 256 k-points, spin-polarised): 6.5 min on 16 vCPUs (AMD EPYC).", "Our DFT code, r²SCAN+U single point with Berry-phase polarisation (12 atoms, 7×7×7 k-mesh, spin-polarised): 27 s on 4 vCPUs (AMD EPYC).", "Our DFT code, r²SCAN+U single point with Berry-phase polarisation, 10 runs (12 atoms, 7×7×7 k-mesh, spin-polarised): 23 to 48 s each on 16 vCPUs (AMD EPYC), summing to 6.1 min.", "Our DFT code, HSE06 single point (12 atoms, 45 k-points, spin-polarised): 1.8 min on 16 vCPUs (AMD EPYC).", "Our DFT code, HSE06 DFPT permittivity and Born charges with their ground state (12 atoms, 45 k-points, spin-polarised): 13 min on 32 vCPUs (AMD EPYC).", "Together these used 11 vCPU-hours."]}}